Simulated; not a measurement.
{"material": "amorphous SiO₂/largely crystalline HfO₂ with an oxide layer of 50% B and 50% Zr", "family": "dipole layers between amorphous silica and largely crystalline hafnia", "design": {"dopant": "B", "codopant": "Zr", "share": 50}, "added_cations_1e14_per_cm2": {"B": 3.63, "Zr": 3.63}, "method": "Learned potentials made this structure. NEP89 quenched the two films, and PET-MAD relaxed them, and then, with every mass set to 25 u, melted the middle of the stack at 5000 K, held it at 3200 K for 4.5 ps, cooled it to 1400 K in 9 ps and then to 100 K, and relaxed it. r²SCAN at 500 eV (PAW, Γ point, dipole correction) then relaxed it for up to 12 steps, towards 0.12 eV/Å. Atoms tagged 0 stayed where the potentials put them, and those tagged 2 moved as one body. The undoped stacks' and crystalline oxides' values were calculated beforehand in the DFT code, with the same PAW files. A threshold shift is the vacuum step of a blank, which is the same stack with a layer of HfO₂, less this stack's.", "check_against_measurements": "This method missed its check: for six elements, differences between mean shifts were 0.32 V off, where 0.25 was allowed and predicting no change gives 0.44. That supports a large change's direction, and not its size. The other quantities are unchecked. No measured shift was compared for B. No measured shift was compared for Zr.", "limits": "There is no silicon channel, gate metal or fixed charge, and the layer was put at the interface by hand. The potentials have no explicit long-range electrostatics. PET-MAD's energies favour large dipoles more than r²SCAN's do, so it probably exaggerates differences between layers. The slab's free faces can set its gap. The melt's height is fixed by an assumed volume for each oxide, which the added thickness mostly repeats.", "note": "This is one small glass. Its step scatters from glass to glass by 0.6 to 1.2 V, depending on the layer, so only the mean of many is a prediction. A state's shares are as the DFT code divides it among the atoms, and another division would give other shares.", "zero_of_the_shifts": "The blank only adds HfO₂ to HfO₂, which should shift nothing, yet its vacuum step lies 0.26 ± 0.05 V from that of the stack with no layer, for an unknown cause. So the zero of these shifts is unsure by about that much, and those from the blank were mostly more negative than the measured ones. This layer's mean shift is negative from the blank and positive from the stack with no layer, so the calculation doesn't show which way it moves a threshold.", "threshold_shift_of_all_cells_V": {"mean": -0.126, "standard_error": 0.064, "cells": 127, "mean_from_the_stack_with_no_layer": 0.138}, "r2SCAN": {"vacuum_step_hafnia_less_silica_eV": -1.421, "slab_gap_eV": 4.323, "highest_filled_state_shares": {"O": 0.95, "Si": 0.0, "Hf": 0.03, "Zr": 0.01, "B": 0.0}, "lowest_empty_state_shares": {"O": 0.32, "Si": 0.0, "Hf": 0.23, "Zr": 0.43, "B": 0.03}, "threshold_shift_V": 0.033, "largest_force_left_eV_per_angstrom": 0.119, "dopants": {"B": {"effective_coordination_number": 2.97, "oxygen_bond_angstrom": 1.367, "share_of_its_oxygens_on_Si": 0.27, "share_of_its_oxygens_on_Hf": 0.45}, "Zr": {"effective_coordination_number": 4.98, "oxygen_bond_angstrom": 2.076, "share_of_its_oxygens_on_Si": 0.2, "share_of_its_oxygens_on_Hf": 0.75}}, "Si_O_Si_bridges": 43, "oxygens_on_one_Si": 10, "O_O_bonds": 0}, "structure_from_the_learned_potentials": {"cell_angstrom": [10.5, 10.5, 29.0], "elements": "O O O Si O O Si Si O O O O O O Si O O Si Si O O O Si O O Si Si Si Si O O O Si Si O O O O O O O O O Si O Si O O O O O O Si Si Si O Si O Si O Si O O Si O Si Si O O O O O O O Hf O O O Hf O O O Hf O O O O Hf Hf Hf O Hf Hf Hf O Hf Hf O Hf O Hf Hf O O O Hf Hf O O O O O Hf O O O Hf O O O Hf Hf O Hf O Hf Hf O O O O O O O O O Hf O O O O O O O Zr O O Zr O O O B O B O O O O O B O Zr Zr O B O", "tags": "0010101110110011100001100000111101010111100011001100110001111111000011002121222112111212221121211121112122122111121222122221211111122211222212121111111111111111111111", "positions_angstrom": [[1.993, 1.491, 8.926], [4.124, 2.274, 7.53], [2.144, 4.765, 12.053], [9.264, 4.665, 6.005], [8.564, 8.986, 10.076], [5.684, 2.677, 5.498], [4.658, 9.924, 9.589], [3.178, 4.447, 13.27], [8.056, 0.981, 10.286], [8.797, 4.752, 7.56], [7.385, 9.722, 13.556], [0.925, 5.872, 9.955], [2.145, 7.383, 7.99], [10.11, 0.345, 8.682], [6.326, 5.811, 9.976], [9.827, 9.102, 12.359], [3.525, 3.339, 9.862], [0.971, 0.713, 7.919], [4.201, 2.12, 5.924], [4.209, 0.537, 5.562], [8.827, 8.846, 6.015], [2.849, 3.236, 14.294], [8.667, 10.397, 9.266], [0.707, 1.694, 6.636], [6.186, 9.282, 5.994], [2.077, 8.446, 6.757], [9.853, 7.606, 6.325], [4.667, 9.713, 6.382], [4.714, 3.788, 10.857], [0.659, 9.843, 16.528], [9.363, 8.593, 14.87], [6.627, 4.822, 8.764], [0.854, 7.152, 8.954], [8.428, 1.947, 14.006], [7.365, 2.613, 7.629], [4.867, 5.378, 10.469], [4.688, 10.034, 7.971], [3.677, 8.842, 10.403], [7.298, 5.548, 11.281], [0.643, 8.426, 9.968], [1.654, 10.013, 11.721], [10.065, 7.369, 7.951], [2.804, 2.816, 5.351], [7.881, 3.848, 8.546], [3.995, 0.663, 10.497], [7.595, 2.392, 10.915], [1.689, 9.894, 7.362], [1.978, 3.761, 7.628], [1.307, 7.34, 12.17], [6.519, 7.316, 9.445], [3.549, 8.567, 6.082], [7.71, 10.076, 8.018], [3.231, 10.062, 11.451], [1.024, 5.821, 11.604], [2.926, 2.761, 8.496], [8.186, 3.61, 5.332], [1.425, 3.113, 6.242], [6.104, 9.708, 10.263], [9.01, 9.619, 13.674], [4.152, 3.06, 18.067], [7.09, 8.455, 10.457], [7.721, 6.148, 13.552], [6.038, 2.828, 10.67], [0.676, 8.718, 11.557], [9.304, 6.249, 5.588], [7.235, 2.443, 6.006], [7.643, 9.903, 6.408], [7.726, 0.898, 5.716], [8.492, 3.404, 9.968], [10.173, 5.312, 12.323], [0.268, 4.088, 5.672], [0.856, 7.983, 5.773], [8.369, 4.851, 23.615], [9.755, 8.175, 20.045], [1.824, 3.098, 23.239], [9.175, 1.433, 19.96], [8.366, 1.352, 23.611], [0.353, 10.1, 21.854], [9.739, 8.349, 22.141], [4.158, 8.954, 14.944], [3.937, 9.777, 17.944], [0.351, 3.101, 21.852], [0.361, 5.002, 17.977], [8.656, 8.618, 17.805], [1.919, 4.255, 16.742], [3.076, 10.106, 21.656], [4.28, 4.919, 19.938], [1.825, 10.099, 23.242], [1.825, 6.598, 23.235], [7.076, 6.599, 23.243], [3.216, 5.806, 14.178], [2.967, 3.073, 19.601], [4.491, 8.351, 22.138], [5.647, 8.684, 18.305], [3.119, 8.351, 23.608], [8.362, 9.994, 19.337], [8.067, 6.678, 19.364], [7.051, 4.897, 19.638], [7.072, 3.098, 23.24], [4.244, 8.305, 19.965], [8.413, 3.298, 19.456], [9.362, 5.196, 14.078], [0.676, 1.35, 23.668], [6.914, 3.083, 17.954], [3.119, 4.848, 23.606], [9.739, 1.349, 22.14], [2.994, 10.262, 19.524], [5.928, 8.353, 23.668], [5.601, 3.098, 21.85], [1.749, 1.352, 16.273], [0.1, 10.028, 19.018], [7.22, 1.473, 15.014], [6.712, 1.273, 17.086], [3.078, 6.601, 21.652], [4.568, 4.606, 16.243], [5.604, 6.601, 21.853], [4.486, 1.348, 22.14], [0.678, 4.852, 23.665], [6.499, 0.125, 18.768], [8.327, 10.1, 21.657], [7.074, 10.099, 23.24], [9.737, 4.85, 22.14], [8.369, 8.349, 23.613], [5.483, 4.861, 18.236], [0.678, 8.347, 23.666], [2.832, 6.68, 19.481], [3.462, 2.739, 16.094], [7.062, 8.421, 19.829], [4.111, 1.343, 20.099], [1.773, 4.851, 19.452], [6.342, 9.611, 16.437], [8.326, 6.599, 21.657], [0.354, 6.599, 21.846], [5.927, 4.849, 23.665], [8.662, 0.783, 17.481], [9.606, 4.875, 19.926], [4.49, 4.849, 22.136], [5.925, 1.349, 23.666], [3.072, 3.095, 21.653], [3.118, 1.351, 23.616], [6.45, 6.723, 18.016], [8.323, 3.103, 21.656], [4.003, 6.528, 17.863], [5.605, 10.1, 21.847], [0.128, 1.194, 17.765], [2.087, 10.114, 14.599], [9.281, 6.215, 17.782], [10.029, 7.892, 16.579], [4.451, 3.837, 12.45], [4.891, 1.347, 15.861], [3.881, 10.112, 12.972], [7.362, 6.486, 12.292], [7.071, 7.787, 11.938], [0.377, 8.839, 19.588], [9.106, 3.3, 14.581], [10.4, 6.043, 15.509], [1.451, 6.816, 17.59], [9.472, 0.686, 13.938], [9.966, 3.155, 17.954], [1.541, 0.057, 15.771], [1.668, 8.452, 19.755], [5.829, 10.19, 14.682], [2.963, 5.866, 16.163], [7.892, 2.352, 12.502], [3.302, 9.654, 14.194], [1.764, 1.505, 19.067]]}, "structure_after_r2SCAN": {"cell_angstrom": [10.5, 10.5, 29.0], "elements": "O O O Si O O Si Si O O O O O O Si O O Si Si O O O Si O O Si Si Si Si O O O Si Si O O O O O O O O O Si O Si O O O O O O Si Si Si O Si O Si O Si O O Si O Si Si O O O O O O O Hf O O O Hf O O O Hf O O O O Hf Hf Hf O Hf Hf Hf O Hf Hf O Hf O Hf Hf O O O Hf Hf O O O O O Hf O O O Hf O O O Hf Hf O Hf O Hf Hf O O O O O O O O O Hf O O O O O O O Zr O O Zr O O O B O B O O O O O B O Zr Zr O B O", "tags": "0010101110110011100001100000111101010111100011001100110001111111000011002121222112111212221121211121112122122111121222122221211111122211222212121111111111111111111111", "positions_angstrom": [[1.993, 1.491, 8.926], [4.124, 2.274, 7.53], [2.192, 4.755, 11.947], [9.264, 4.665, 6.005], [8.579, 8.979, 10.063], [5.684, 2.677, 5.498], [4.692, 9.932, 9.577], [3.219, 4.465, 13.167], [8.087, 0.985, 10.289], [8.797, 4.752, 7.56], [7.463, 9.84, 13.387], [0.904, 5.863, 9.922], [2.145, 7.383, 7.99], [10.11, 0.345, 8.682], [6.336, 5.826, 9.954], [9.884, 9.11, 12.289], [3.558, 3.332, 9.845], [0.971, 0.713, 7.919], [4.201, 2.12, 5.924], [4.209, 0.537, 5.562], [8.827, 8.846, 6.015], [2.847, 3.282, 14.198], [8.672, 10.395, 9.262], [0.707, 1.694, 6.636], [6.186, 9.282, 5.994], [2.077, 8.446, 6.757], [9.853, 7.606, 6.325], [4.667, 9.713, 6.382], [4.76, 3.78, 10.817], [0.699, 9.93, 16.386], [9.369, 8.665, 14.776], [6.63, 4.826, 8.75], [0.854, 7.152, 8.954], [8.558, 1.997, 13.933], [7.365, 2.613, 7.629], [4.884, 5.379, 10.453], [4.688, 10.034, 7.971], [3.72, 8.841, 10.379], [7.323, 5.561, 11.243], [0.684, 8.44, 9.946], [1.726, 9.994, 11.731], [10.065, 7.369, 7.951], [2.804, 2.816, 5.351], [7.881, 3.848, 8.546], [4.028, 0.67, 10.483], [7.648, 2.41, 10.893], [1.689, 9.894, 7.362], [1.978, 3.761, 7.628], [1.348, 7.32, 12.131], [6.519, 7.335, 9.431], [3.549, 8.567, 6.082], [7.71, 10.076, 8.018], [3.293, 10.054, 11.436], [1.054, 5.809, 11.555], [2.926, 2.761, 8.496], [8.186, 3.61, 5.332], [1.425, 3.113, 6.242], [6.133, 9.725, 10.257], [9.072, 9.687, 13.569], [4.323, 3.126, 17.893], [7.104, 8.46, 10.451], [7.776, 6.14, 13.516], [6.089, 2.829, 10.64], [0.741, 8.713, 11.53], [9.304, 6.249, 5.588], [7.235, 2.443, 6.006], [7.643, 9.903, 6.408], [7.726, 0.898, 5.716], [8.533, 3.419, 9.947], [10.215, 5.293, 12.283], [0.268, 4.088, 5.672], [0.856, 7.983, 5.773], [8.538, 4.95, 23.42], [9.921, 8.263, 19.856], [1.994, 3.197, 23.044], [9.366, 1.535, 19.772], [8.536, 1.45, 23.415], [0.522, 10.198, 21.658], [9.909, 8.447, 21.945], [4.298, 8.906, 14.88], [4.074, 9.866, 17.761], [0.52, 3.199, 21.656], [0.515, 5.1, 17.846], [8.762, 8.722, 17.658], [2.079, 4.333, 16.641], [3.245, 10.205, 21.46], [4.448, 4.997, 19.747], [1.994, 10.198, 23.046], [1.995, 6.696, 23.039], [7.245, 6.697, 23.047], [3.296, 5.852, 14.014], [3.124, 3.188, 19.416], [4.661, 8.45, 21.942], [5.801, 8.752, 18.131], [3.289, 8.45, 23.412], [8.492, 10.09, 19.173], [8.204, 6.772, 19.195], [7.204, 4.984, 19.446], [7.241, 3.197, 23.044], [4.404, 8.397, 19.773], [8.565, 3.391, 19.258], [9.43, 5.216, 14.036], [0.846, 1.449, 23.472], [7.06, 3.173, 17.773], [3.289, 4.947, 23.41], [9.908, 1.448, 21.944], [3.146, 10.383, 19.328], [6.097, 8.452, 23.472], [5.77, 3.197, 21.654], [1.884, 1.38, 16.112], [0.249, 10.13, 18.853], [7.344, 1.524, 14.917], [6.813, 1.355, 16.944], [3.247, 6.699, 21.456], [4.68, 4.666, 16.053], [5.773, 6.7, 21.657], [4.656, 1.447, 21.944], [0.848, 4.951, 23.47], [6.626, 0.196, 18.618], [8.496, 10.198, 21.461], [7.244, 10.198, 23.044], [9.906, 4.948, 21.945], [8.539, 8.448, 23.418], [5.637, 4.938, 18.045], [0.848, 8.445, 23.47], [2.989, 6.794, 19.295], [3.56, 2.792, 15.958], [7.2, 8.502, 19.672], [4.264, 1.447, 19.902], [1.929, 4.965, 19.314], [6.469, 9.688, 16.284], [8.495, 6.698, 21.462], [0.523, 6.697, 21.65], [6.096, 4.948, 23.469], [8.771, 0.909, 17.341], [9.756, 4.964, 19.747], [4.66, 4.948, 21.94], [6.095, 1.447, 23.47], [3.242, 3.194, 21.457], [3.287, 1.45, 23.42], [6.611, 6.808, 17.829], [8.492, 3.202, 21.46], [4.166, 6.593, 17.691], [5.775, 10.199, 21.651], [0.245, 1.292, 17.616], [2.202, 10.031, 14.537], [9.432, 6.315, 17.63], [10.132, 7.972, 16.435], [4.503, 3.81, 12.407], [4.996, 1.416, 15.682], [3.995, 10.082, 12.931], [7.395, 6.487, 12.262], [7.081, 7.788, 11.929], [0.538, 8.943, 19.414], [9.261, 3.316, 14.547], [10.533, 6.133, 15.364], [1.602, 6.906, 17.435], [9.591, 0.733, 13.83], [10.11, 3.264, 17.772], [1.639, 0.085, 15.647], [1.826, 8.561, 19.578], [5.912, 10.258, 14.545], [3.102, 5.95, 15.999], [7.988, 2.43, 12.463], [3.423, 9.591, 14.147], [1.92, 1.632, 18.862]]}, "run_times": ["melt and quench of 2 cells with the learned potential PET-MAD, 64 runs (166 atoms): 2,030 to 6,661 s each on 4 vCPUs (AMD EPYC, Intel Xeon).", "r²SCAN relaxation, 127 runs (166 atoms): 93 to 760 s each on 16 vCPUs (AMD EPYC, Intel Xeon).", "HSE06 single point, 4 runs (166 atoms): 392 to 608 s each on 16 vCPUs (AMD EPYC)."]}